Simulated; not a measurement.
{"formula": "BaAu2O4", "space_group": "I4_1/a", "property": "point defect", "of": {"defect": "C on O's site"}, "method": {"name": "r²SCAN supercell at one k-point, searched from several starting structures in PBEsol, corrected for its size, and set against HSE06's band edges", "program": "VASP 6.6.1, with our DFT code for the band edges and the permittivity, and pydefect 0.10.1 for the correction", "known_error": "Twenty-four acceptors' levels were 0.26 eV from measured ones on average, and mostly too deep; formation energies were 0.5 eV off for Schottky and Frenkel pairs, nearly all in halides, and a like calculation of neutral oxygen vacancies was 0.8 eV off."}, "notes": ["Charges from 0 to −2 were calculated, in a supercell of 70 atoms whose images lie 10.3 Å apart. There, at one mean-value k-point, away from Γ, VASP relaxed ten defect structures with PBEsol, and then, with r²SCAN, the best at each charge that the defect held. A relaxation stops, often at its first step in the second functional, once it is predicted to gain under 4 meV more in the first or 8 meV in the second, and that gain is counted. One that runs out of steps may have up to 50 meV left. The size correction (after Kumagai and Oba) uses a static permittivity of 9.5 to 11.4 by axis.", "The remaining notes are on the crystal's structure and ground state.", "In our tests on compounds of Rh, Ir, Pd, Pt or Au with oxygen or a halogen, the gap in r²SCAN was typically 30 to 50% narrower than HSE06's, which may itself be too wide."], "caution": "Some of these results are doubtful; see the notes after them.", "structure": {"origin_choice": 2, "cell": {"a": 6.472, "c": 10.27}, "sites": [["Ba", "4a", 0, 0.25, 0.125], ["Au", "8d", 0, 0, 0.5], ["O", "16f", 0.1491, 0.0153, 0.3291]], "relaxed_in": "r²SCAN", "starting_structure": "a measured one from the Crystallography Open Database"}, "values": {"host_band_gap_eV": 3.1, "stable_charges": [0, -1, -2], "further_charges_may_be_stable": true, "transition_levels": [{"charges": "0/-1", "above_valence_band_eV": 2.22, "below_conduction_band_eV": 0.88}, {"charges": "-1/-2", "above_valence_band_eV": 2.71, "below_conduction_band_eV": 0.39}], "formation_energy_with_fermi_level_at_valence_band_top_eV": {"0": 7.22, "-1": 9.44, "-2": 12.15}, "formation_energy_with_fermi_level_in_mid_gap_eV": 7.22, "growth_for_these_energies": {"chemical_potentials_from_elements_at_0_K_eV": {"C": -4.62, "O": -0.89}, "in_equilibrium_with": ["elemental Au", "solid Ba₂AuO₃ (structure by analogy)", "solid BaCO₃ from the Materials Project"]}, "unpaired_electrons": {"0": 0, "-1": 1, "-2": 0}, "capture_of_a_carrier": {"charge_before": -1, "captures": "hole", "zero_phonon_line_eV": 2.22, "relaxation_energy_eV": 0.38, "mean_phonon_energy_meV": 40, "huang_rhys_factor": 9.6, "classical_barrier_to_nonradiative_capture_eV": 2.22, "emission_peak_if_radiative_eV": 1.84, "emission_width_at_300_K_eV": 0.36}}, "ground_state": {"method": "r²SCAN", "program": "our DFT code", "energy_above_hull_meV_per_atom": 0, "magnetic_order": "none"}, "notes_on_the_results": {"notes": ["Aligned by the mean electrostatic potential, HSE06's valence-band top lies 0.89 eV below r²SCAN's, and its conduction-band bottom 0.41 eV above r²SCAN's, whose gap is 1.79 eV with the supercell's settings. These values leave out spin–orbit coupling, which narrows the ground state's gap by 0.09 eV. Unless it is said below, a deep level stays put while those edges move, so its depth changes by that edge's shift.", "At a charge of −2, it has 1 O at 1.23 Å and 2 Au at 1.95 to 2.00 Å, where O had 2 Au at 2.01 Å and 2 Ba at 2.77 Å (of which 2 Ba are now 3.18 to 3.24 Å away), and lies 0.3 Å off the site, and one O atom has moved 3.0 Å towards the defect's site. At a charge of −1, with one unpaired electron and 77% of the atoms' spin on two Au and two O, it has 1 O at 1.22 Å and 2 Au at 1.96 to 2.00 Å, where O had 2 Au at 2.01 Å and 2 Ba at 2.77 Å (of which 2 Ba are now 3.17 to 3.27 Å away), and one O atom has moved 3.0 Å off its site. At a charge of 0, it has 1 O at 1.21 Å and 2 Au at 1.99 Å, where O had 2 Au at 2.01 Å and 2 Ba at 2.77 Å (of which 2 Ba are now 3.13 to 3.32 Å away), and one O atom has moved 2.9 Å off its site.", "By these energies the crystal can't form from O₂ at 1000 K and 1 bar (−1.10 eV for O), so the growth that needs the least of that gas is taken, whether or not it is the best.", "At a charge of −1 the defect can capture a hole from the valence-band top, which frees 2.22 eV. The atoms then move, by 3.4 amu^½ Å in mass-weighted distance, and give 0.38 eV to phonons, so the emission peaks at 1.84 eV. Of that relaxation, 0.11 eV is the correction for the cell's size, mostly for the ions' polarisation beyond it. The motion and its forces are only those within the cell. By the forces that set off that motion, the phonons' mean energy is 40 meV, and so the Huang–Rhys factor is 9.6. That makes the band 0.29 eV wide at half its height in the cold, and 0.36 eV at 300 K. The two states' parabolas cross 2.2 eV up, which is the classical barrier to capture without light. Any error in HSE06's gap passes into these energies. Stiff modes rule the phonons' mean energy, so the Huang–Rhys factor is a lower bound. In our tests in GaN, this method's emission peaks were 0.15 to 0.9 eV too low.", "No run was made at a positive charge, since the search stops where PBEsol shows no level of the defect's own for more holes, so such a state isn't ruled out. Not every starting structure settled in the search for a distortion that traps a hole at a charge of −2, so a lower state at a charge of −1 may have been missed.", "These further numbers aren't settled. At a charge of −1 the search for a trapped hole found one that is bound by 1.97 eV, but its level reached the gap's other edge, where this method can't follow it. The distortion that traps the hole costs 0.38 eV, so that its light would peak at 0.75 eV.", "The level (−1/−2) lies inside r²SCAN's own conduction band, and would leave the gap if it moved with that edge to HSE06's. Only the nearest neighbours are listed, so longer bonds may be left out. HSE06 often makes so wide a gap too narrow, by a few tenths of an eV or, in the widest, by over 2 eV, so levels may lie further from one edge or both than is given, and one just inside the true gap may be missed. The edges' error also passes into the formation energies of charged states, and of those with a shallow or localised carrier."]}, "run_times": {"this_property": ["Our DFT code, r²SCAN single point (14 atoms, 4×4×4 k-mesh): 10 s on 4 vCPUs (AMD EPYC).", "Our DFT code, HSE06 single point with band energies (14 atoms, 4×4×4 k-mesh, bands at 2 k-points): 59 s on 16 vCPUs (AMD EPYC).", "Our DFT code, r²SCAN single point with band energies (14 atoms, 5×5×5 k-mesh, bands at 4 k-points): 13 s on 4 vCPUs (AMD EPYC).", "Our DFT code, r²SCAN DFPT Γ-point phonons, permittivity and Born charges with their ground state (14 atoms, 75 k-points, further k-points of its own for the field's response): 1.7 min on 4 vCPUs (Intel Xeon Platinum 8375C).", "pydefect, finite-size charge corrections, 13 runs: 2 to 8 s each on 4 vCPUs (AMD EPYC), summing to 37 s.", "Its runs, timed or not, include those on the perfect crystal, and any on an element, but not those behind its hull of competing phases."]}}